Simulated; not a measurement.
{"formula": "Sr2Pd6SiSb", "space_group": "C2/m", "property": "plasma frequency and Fermi velocity", "method": {"name": "r²SCAN", "program": "The DFT code and BoltzTraP2 26.3.1", "known_error": "In our tests on 28 metals, its plasma frequencies missed the measured ones by 13% in the median and were mostly too high, most of all in the magnets Fe and FeSn, at 1.7 and 2.6 times the measured."}, "notes": ["BoltzTraP2 interpolated the bands from 694 irreducible k-points. The sums over the Fermi surface are at 300 K, without spin–orbit coupling. The plasma frequency is Drude's, unscreened. All electrons are taken to have one mean free path λ, which isn't calculated. Correlations that make electrons heavier are left out."], "structure": {"cell": {"a": 11.831, "b": 5.691, "c": 8.221, "beta": 128.78}, "sites": [["Sr", "4i", 0.2477, 0, 0.711], ["Pd", "4i", 0.2439, 0, 0.1222], ["Pd", "8j", 0.0227, 0.2459, 0.7881], ["Si", "2a", 0, 0, 0], ["Sb", "2d", 0, 0.5, 0.5]], "relaxed_in": "r²SCAN", "starting_structure": "a calculated one from the Alexandria database"}, "values": {"plasma_frequency_eV": 2.95, "rms_fermi_velocity_1e5_m_per_s": 4.25, "resistivity_times_mean_free_path_1e-16_ohm_m2": 26.0, "lowest_plasma_frequency_eV": 2.34, "highest_plasma_frequency_eV": 3.33, "resistivity_times_mean_free_path_along_best_axis_1e-16_ohm_m2": 20.9, "resistivity_times_mean_free_path_along_worst_axis_1e-16_ohm_m2": 39.4}, "ground_state": {"method": "r²SCAN", "program": "dft", "energy_above_hull_meV_per_atom": 79, "magnetic_order": "none"}, "notes_on_the_results": {"notes": ["The plasma frequency is 3.33 eV at 18° from the normal to the ab plane, 3.09 along b and 2.34 at 18° from a, with a root mean square of 2.95. On their own k-mesh, these sums have 0.40 states per eV and atom at the Fermi level.", "The resistivity times λ is 20.9 × 10⁻¹⁶ Ω m² at 16° from c, 23.8 along b and 39.4 at 16° from the normal to the bc plane, with a harmonic mean of 26.0."]}, "run_times": {"this_property": ["r²SCAN single point with band energies, 5 runs (10 atoms, 240 k-points): from 23 s (bands at 106 k-points) to 40 s (bands at 320 k-points) on 16 vCPUs, summing to 2.5 min.", "BoltzTraP2, band interpolation and Boltzmann transport, 3 runs (10 atoms, 4 bands): from 3 s (106 irreducible k-points) to 5 s (694 irreducible k-points) on 4 vCPUs (AMD EPYC), summing to 11 s.", "Together these used 41 vCPU-minutes."]}}